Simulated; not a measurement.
{"defect": "N in place of O", "place": "8.4 Å from the electrode's outer plane at interface 1, in the monoclinic HfO₂", "stack": "monoclinic HfO₂(001) between TiN(111) electrodes", "series": ["N in place of O, in a stack of monoclinic HfO₂(001) between TiN(111) electrodes, by its depth", "Impurities in place of O in the middle of the oxide, in a stack of monoclinic HfO₂(001) between TiN(111) electrodes, by the element", "N in place of O in the middle of the oxide, for monoclinic HfO₂ between electrodes, by the electrode"], "model": "The clean cell has 356 atoms and an area of 159 Å², with sides of 15.3 and 10.4 Å. It repeats the electrode and the oxide with no vacuum, so it's a shorted capacitor with two interfaces, whose outer planes of metal are 18.3 Å apart. The electrode is 7 atomic planes of rock-salt TiN(111), ending in Ti. It's strained by +2.5% and 0.0% in the plane, to fit the oxide, which has r²SCAN's lattice. The oxide has its exact formula, with no further oxygen for the electrode. From interface 1 to 2, its planes of 12 cations have 12, 24, 24, 24, 24, 24 and 12 O atoms before, between and after them. The learned potential PET-MAD annealed its faces from 2200 K, with springs that kept the electrode whole and the layers from mixing. r²SCAN took the lowest of 3 such stacks, tried 28 local disturbances on it (none of the last round lowered it by over 0.06 eV), and relaxed its atoms and period. It is one model, and a real interface has many structures.", "method": "Plane-wave PAW DFT, with waves that fade out about a cutoff of 510 eV and end at 561, a shifted 2×2×1 k-mesh and 0.2 eV of Gaussian smearing, extrapolated to none. The meta-GGA r²SCAN and the screened hybrid HSE06 each relaxed all the atoms, and the meta-GGA LAK is a single point on r²SCAN's structures. Each functional's last run had a search for lower electronic states, and a free spin unless a note says otherwise. A hybrid gives the oxide the widest gap of these, and is the least suited to the metal. The learned potential PET-MAD relaxed 13 starts at this site. r²SCAN relaxed 1 of the resulting forms, and then the lowest with its ions moved as for a higher and a lower charge. HSE06 began from r²SCAN's lowest, from any near rival of another charge, and with those moves if a level lay near the Fermi level. Before r²SCAN's lowest form was chosen, another learned potential relaxed 64 distortions of the best so far, which gave no new form to try. The lattice is the clean stack's. Every formation energy includes r²SCAN's step to a 4×4×1 mesh, which is +0.01 eV. The oxide's band edges are its bulk's in the same functional, lined up by the potential at its inner atoms. The cell is neutral, so any charge on the defect comes from the electrodes, whose Fermi level sets it. Every value is for this cell's 6.3 × 10¹³ defects per cm², with no correction to a lone defect. Inside the oxide that density favours smaller charges, lowers a positive defect's levels and raises a negative one's. No value has vibrations or temperature.", "known_errors": "Against 10 measured barriers for electrons, in stacks with stoichiometric interfaces, HSE06 was 1.34 eV off on average (42% of their size), mostly too low. That failed our check, as it did no better between like cases than predicting no change. Against 8 measured barriers for electrons, in stacks with oxidised interfaces, HSE06 was 0.80 eV off on average (25% of their size), mostly too low. That failed our check, as it did no better between like cases than predicting no change. A defect's shift of the barrier had the measured sign in 9 of 9 cases in HSE06, as a median over sites, though 7 of those medians were under 0.1 eV. No formation energy or size of a shift was checked. Where this model's barriers differ from a real gate's, a defect inside the oxide can take another charge there, and its energy differs by about its charge times that. In r²SCAN, doubling the cell's area (at one k-point) lowered the formation energies of charged defects inside the oxide by 0.07 to 0.21 eV in HfO₂ (four cases, averaging 3.5% of their mean size) and by 0.4 to 0.5 eV in SiO₂ (three, 23%). It moved two in amorphous Al₂O₃ by −0.1 and +0.7 eV, the second of which had rebuilt the small cell's glass, and two at an interface by up to 0.06 eV. A harder search, from other random starts, agreed within 0.02 eV in 22 of 23 sampled cases, and lowered one O vacancy in a glass by 1.4 eV (23%). Both used only PET-MAD. Further starts from another learned potential lowered 5 of 50 cases by over 0.1 eV, by a median of 0.4 eV (19%) and up to 4.8, and the method says whether this case had those. No search annealed, so a lower form can still be missed, above all in a glass.", "notes": ["HSE06 gave no result. It ran out of memory or crashed, on the largest machine too."], "conventions": "A formation energy exchanges atoms with N₂ molecules and O₂ molecules. Edges and peaks count from the Fermi level, and the near atoms' places from the defect, with z rising through the oxide from interface 1 to 2. The barrier runs from the Fermi level to the oxide's conduction edge, and HSE06's is for its own relaxed stack. The bands' shift fades towards a far electrode because the two are shorted. A peak is one in the density of Kohn–Sham states on the oxide's atoms near the defect, between −5 and +2.8 eV, and isn't a charge transition level. An orbital of both spins that lay wholly on those atoms would count as two states. The defect's charge state counts from the clean site, and is inferred from the count of electrons, the spin and the electrode's gain of Bader electrons, where those agree. Other charge states are given if they were found within 0.7 eV in r²SCAN, or 0.35 in HSE06. The electrode's gain is a tenth to four fifths of the charge, since the oxide's polarisation offsets part of it, and its outer layer can take part.", "the_site_in_the_clean_stack_in_r²SCAN": [{"atom": "O240", "bonds_angstrom": ["Hf 2.03", "Hf 2.05", "Hf 2.13"], "bader_charge": -1.34}], "formation_energy_eV": {"LAK": 3.21, "r²SCAN": 3.12}, "inferred_charge_state": {"LAK": "not clear", "r²SCAN": "not clear"}, "electron_barrier_of_the_clean_interface_eV": {"LAK": 0.58, "r²SCAN": 0.5}, "agreement_of_the_functionals": {"formation_energy": "the same sign in all, with a spread of 0.09 eV, or 3% of its mean size"}, "relaxed_structure": {"r²SCAN": {"bonds_angstrom": {"N357": {"Hf228": 1.98, "Hf231": 2.0, "Hf264": 2.07}}, "largest_move_of_a_host_atom_angstrom": {"within 5 Å": 0.12, "beyond": 0.06}, "near_atoms_angstrom": {"N357": [0.0, 0.0, 0.0], "Hf228": [-1.14, 1.47, -0.69], "Hf231": [1.67, -1.07, -0.28], "Hf264": [-0.69, -0.62, 1.85], "O252": [-2.38, 0.45, 0.94], "O257": [1.01, -1.76, 1.65], "O204": [-0.42, 0.88, -2.63], "O276": [0.47, 0.86, 2.65], "O221": [0.59, -2.63, -1.01], "O222": [0.55, 2.64, -1.06], "O245": [-1.84, -2.22, 0.68], "O214": [2.41, 0.36, -1.72], "O250": [2.84, 0.47, 0.93], "O216": [-2.74, 0.41, -1.7], "Hf233": [-3.38, -1.07, -0.29], "O246": [-1.82, 2.98, 0.69], "O209": [-2.26, -2.13, -1.94]}}}, "electrons": {"LAK": {"oxide_edges_nearest_the_defect_in_the_clean_stack_eV": {"valence": -4.01, "conduction": 0.79}, "those_edges_as_the_layer_of_defects_shifts_them_eV": {"valence": -3.82, "conduction": 0.98}, "peaks_that_it_adds_in_that_gap": [{"eV": -3.26, "state": "filled", "states_on_the_near_atoms": 1.7, "mostly_on": ["N357"]}, {"eV": -2.88, "state": "filled", "states_on_the_near_atoms": 1.9, "mostly_on": ["N357"]}], "bader_electrons_gained_by_the_electrode": 0.04, "bader_charges": {"N357": -1.71, "Hf228": 2.69, "Hf231": 2.7, "Hf264": 2.72}, "their_changes_from_the_clean_stack": {"Hf228": -0.09, "Hf231": -0.08, "Hf264": -0.06}, "spin_on_the_near_atoms_muB": 0.0, "shift_of_the_oxide's_bands_eV_by_distance_from_that_interface": {"4 Å": 0.08, "6 Å": 0.17, "9 Å": 0.19, "12 Å": 0.15, "15 Å": 0.08}}, "r²SCAN": {"oxide_edges_nearest_the_defect_in_the_clean_stack_eV": {"valence": -3.89, "conduction": 0.69}, "those_edges_as_the_layer_of_defects_shifts_them_eV": {"valence": -3.71, "conduction": 0.87}, "peaks_that_it_adds_in_that_gap": [{"eV": -2.89, "state": "filled", "states_on_the_near_atoms": 2.5, "mostly_on": ["N357"]}], "bader_electrons_gained_by_the_electrode": 0.0, "bader_charges": {"N357": -1.66, "Hf228": 2.63, "Hf231": 2.65, "Hf264": 2.67}, "their_changes_from_the_clean_stack": {"Hf228": -0.1, "Hf231": -0.08, "Hf264": -0.06}, "spin_on_the_near_atoms_muB": 0.0, "shift_of_the_oxide's_bands_eV_by_distance_from_that_interface": {"4 Å": 0.08, "6 Å": 0.16, "9 Å": 0.18, "12 Å": 0.14, "15 Å": 0.08}}}, "run_times": ["search of the defect's forms with the learned potential PET-MAD (356 atoms): 193 s on 16 vCPUs (AMD EPYC).", "relaxation with r²SCAN, 4 runs (356 atoms): 173 to 3,730 s each on 32 vCPUs (AMD EPYC, AMD EPYC 9755, Intel Xeon).", "single point with r²SCAN (356 atoms): 2,931 s on 32 vCPUs (AMD EPYC).", "relaxations with a learned potential, and not DFT (356 atoms): 14 s on one shared H100.", "single point with r²SCAN, 2 runs (356 atoms): 103 to 123 s each on one H100.", "single point with r²SCAN (356 atoms): 140 s on one H200.", "single point with HSE06, 2 runs (356 atoms): 1,555 to 3,213 s each on one H200.", "relaxation with HSE06 (356 atoms): 470 s on one H200.", "relaxation with HSE06 (356 atoms): 332 s on one H100.", "single point with HSE06, with no result as it ran out of memory: 946 s on one H100.", "run in the DFT code that needed a larger machine (356 atoms): 8,140 s on 60 vCPUs (AMD EPYC).", "single point with LAK (356 atoms): 3,915 s on 32 vCPUs (AMD EPYC).", "single point with LAK (356 atoms): 166 s on one H100."]}